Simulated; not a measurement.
{"property": "XPS core-level shifts at a defect", "host": "α-quartz SiO₂", "formula": "SiO2", "space_group": "P3_221", "defect": "C on a site of Si next to F on a site of O", "symbol": "C_Si–F_O(-1)", "charge": -1, "series": ["Core-level shifts of C in α-quartz SiO₂", "Core-level shifts of F in α-quartz SiO₂", "Core-level shifts of the host's atoms around a guest on a site of Si next to F on a site of O in α-quartz SiO₂"], "method": "Every value is calculated by DFT, and not measured, in the plane-wave PAW program VASP 6.6.1. The cell has 144 sites, on a lattice from r²SCAN in our DFT code, with one mean-value k-point, a cutoff of 410 eV and the PAW files C, F, O and Si_GW. The start is the lowest state of this charge in an earlier search of many sites, shapes and spins, in r²SCAN and HSE06. Its relaxation is in the meta-GGA r²SCAN, as a closed shell. That state's bonds, charges and core levels are used to choose at most three atoms, within 5.5 Å of the defect. On that structure, r²SCAN, the screened hybrid HSE06 and the GGA PBEsol give each one's binding energy as the difference of two total energies (ΔSCF), without and with a whole core hole. Its electron leaves the cell, the valence electrons relax, and the atoms and the other core electrons are held. The hole has no spin, and there is no spin–orbit coupling. Such an energy holds a constant of the PAW file, so only its shift is given, from a reference in the same supercell. Our own code aligns each cell with the perfect one by its far atoms' core levels, and takes out the potential of a charged defect's images, as Kumagai and Oba's point charges (Phys. Rev. B 89, 195205) in the crystal's calculated static permittivity. Bader charges are from critic2, with the smooth valence density summed in the whole density's basins, so they can differ from all-electron ones. The warm-ups start from neutral atoms' density, which in a charged cell draws a harmless warning from VASP's mixer (BRMIX).", "definitions": "A positive shift is to a higher binding energy. It's that between two peaks of one sample, with one Fermi level, in the limit of few defects. A defect that moves the Fermi level also moves all the peaks together, which isn't counted. A charged defect's own potential is counted, with no screening by free carriers or by a nearby defect of the other sign. The initial-state part is from the Kohn–Sham core level in the ground state, and the screening part is the rest, which is negative where the electrons screen the hole better than at the reference. The final state is the one that an SCF with a closed shell reached, and there are no satellites, widths or intensities. Few atoms lie beside a dilute defect, so a shift doesn't show that its peak could be seen. A small v is a vacancy.", "lab_check": "This method missed its lab check, whose mark was a mean miss of 25%. On 36 shifts of a host's atom with one or two known bonds changed, r²SCAN's mean miss was 0.63 eV, or 56% of the measured shifts' mean size (59% in HSE06 and 52% in PBEsol). Of the 34 that were measured at 0.3 eV or more, it gave 33 the right sign and 1 almost no shift, but it gave the smaller shift of Si–H in silicon the wrong sign. All are lines of O, C, Si, Ge or As, so no metal's line was checked, and none was measured at a lone defect in a bulk crystal. They are of the same bond at a surface, at an interface or in a film, where its strain, screening and charge differ. Our shift was too large in 13 of the 14 where our defect was charged (mostly O–H), and too small in 15 of the 22 where it was neutral. On 6 shifts between two forms of a guest, mostly in heavily doped or implanted samples, r²SCAN's mean miss was 2.55 eV (89%), with every sign right. Most of that miss is from two shifts in SiO₂ between forms of opposite charge, which it made about 2.5 times too large.", "known_error": "In our tests in r²SCAN, a cell about twice as large moved 35 shifts at 16 charged defects by a mean 0.02 eV (1.5% of their mean size) and at most 0.08, and 12 shifts at 6 neutral ones by a mean 0.04 eV (6%) and at most 0.15, at a deep defect in silicon. A cutoff of 600 eV with harder PAW files for the light elements moved 20 shifts by a mean 0.01 eV (0.7%). Like atoms' core levels in the perfect cells differ by up to 0.04 eV, and mostly by under 0.01, so a shift of under 0.1 eV means little. Searching 61 defects again, with three times the random moves, found a lower state at 7 of their 183 stable charges (4%).", "notes": ["In our tests on a few gas molecules, the frozen core of this PAW file for Si made Si 2p shifts about 10% larger than all-electron ΔSCF's in PySCF with bonds to F or Cl, and about 20% with bonds to O."], "lines": [{"line": "C 1s", "atom": "C1", "which": "the defect's own C", "neighbours_in_r²SCAN": "3 O at 1.41 to 1.46 Å and 1 Si at 2.15 Å", "Bader_charge_in_r²SCAN_e": 1.15, "against": "the line of C_Si(0) in the same crystal", "shift_eV": {"r²SCAN": -3.98, "HSE06": -3.99, "PBEsol": -3.76}, "agreement_between_methods": "The three methods agree on the sign. They span 0.23 eV, or 6% of their mean size.", "parts_in_r²SCAN_eV": {"initial_state": -3.49, "screening": -0.49}, "alignment_and_images_included_in_r²SCAN_eV": -0.7, "reference_sites_in_r²SCAN": [{"neighbours": "4 O at 1.39 to 1.40 Å", "Bader_charge_e": 2.32}]}, {"line": "F 1s", "atom": "F2", "which": "the defect's own F", "neighbours_in_r²SCAN": "1 Si at 1.66 Å", "Bader_charge_in_r²SCAN_e": -0.87, "against": "the line of F_O(+1) in the same crystal", "shift_eV": {"r²SCAN": -6.39, "HSE06": -6.44, "PBEsol": -6.23}, "agreement_between_methods": "The three methods agree on the sign. They span 0.21 eV, or 3% of their mean size.", "parts_in_r²SCAN_eV": {"initial_state": -6.16, "screening": -0.23}, "alignment_and_images_included_in_r²SCAN_eV": -1.48, "reference_sites_in_r²SCAN": [{"neighbours": "2 Si at 1.74 to 1.77 Å", "Bader_charge_e": -0.88}]}, {"line": "Si 2p", "atom": "Si3", "which": "the Si whose bonds the defect changes most, or one of several such, which is on or near a site of its own, 1.1 Å from the nearest part of the defect", "neighbours_in_r²SCAN": "1 F at 1.66 Å, 3 O at 1.66 to 1.74 Å and 1 C at 2.15 Å", "Bader_charge_in_r²SCAN_e": 3.15, "against": "the line of Si in the perfect crystal", "shift_eV": {"r²SCAN": -1.26, "HSE06": -1.22, "PBEsol": -1.28}, "agreement_between_methods": "The three methods agree on the sign. They span 0.06 eV, or 5% of their mean size.", "parts_in_r²SCAN_eV": {"initial_state": -0.81, "screening": -0.45}, "alignment_and_images_included_in_r²SCAN_eV": -0.75, "reference_sites_in_r²SCAN": [{"neighbours": "4 O at 1.61 to 1.62 Å", "Bader_charge_e": 3.23}]}], "structure_in_r²SCAN": {"shape": "One C lies 0.43 Å from a 4-fold site of Si, with 3 O at 1.41 to 1.46 Å and 1 Si at 2.15 Å. One F lies between the sites, with 1 Si at 1.66 Å. A 2-fold site of O is empty, 1.30 Å from the C and 1.30 Å from the F. Those two atoms are 2.44 Å apart.", "largest_force_eV_per_Å": 0.02, "triplet_above_the_closed_shell_at_this_structure_and_k_point_eV": 5.73, "nearest_and_most_shifted_atoms": {"columns": "atom, x, y and z (Å from the defect's middle), Bader charge (e), and initial-state shift (eV; C 1s, F 1s, O 1s and Si 2p) from its own site in the perfect crystal, or for one of the defect's own atoms from its reference", "rows": ["C1 0.391 0.632 0.980 +1.15 -3.49", "F2 -0.658 -0.513 -0.905 -0.87 -6.16", "Si3 0.855 -0.952 -0.393 +3.15 -0.81", "O4 1.459 1.128 1.755 -1.42 -0.74", "O5 -0.056 1.804 0.304 -1.42 -0.77", "O6 -0.658 0.237 1.922 -1.40 -0.72", "O7 1.930 -0.294 -1.470 -1.62 -1.27", "O8 0.562 -2.468 -1.193 -1.61 -1.83", "O9 1.886 -1.706 0.727 -1.61 -1.36", "O10 -3.026 -0.642 -2.015 -1.61 -0.74", "O11 -0.948 0.414 -3.375 -1.61 -0.88", "Si12 -2.320 0.696 -2.585 +3.24 -0.76", "O13 -2.124 1.787 -1.416 -1.61 -0.89", "O14 -2.789 -1.874 0.367 -1.61 -0.66", "Si15 2.535 0.711 2.877 +3.23 -0.65", "Si16 -1.022 2.674 -0.639 +3.23 -0.59", "Si17 2.543 0.832 -2.413 +3.23 -0.86", "Si18 0.263 -3.399 -2.445 +3.22 -1.00", "O19 2.732 2.152 -1.518 -1.62 -0.93"]}, "references": {"C_Si(0)": "One C lies on a 4-fold site of Si, with 4 O at 1.39 to 1.40 Å.", "F_O(+1)": "One F lies on a 2-fold site of O, with 2 Si at 1.74 to 1.77 Å."}, "primitive_cell_Å": ["4.9192 0.0000 0.0000", "-2.4596 4.2602 0.0000", "0.0000 0.0000 5.4160"], "supercell_matrix": [[-2, 1, 0], [-2, -3, 0], [2, 1, 2]], "nearest_image_Å": 13}, "run_times": ["r²SCAN relaxation in VASP, with core levels and a triplet's single point, 3 runs (144 atoms): 675 to 1,418 s each on 16 vCPUs (AMD EPYC).", "r²SCAN relaxation of the perfect cell in VASP, with core levels and Bader charges (144 atoms): 271 s on 16 vCPUs (Intel Xeon).", "r²SCAN single point in VASP, and its Bader charges in critic2, 4 runs (144 atoms): 191 to 235 s each on 16 vCPUs (AMD EPYC).", "r²SCAN single points without a core hole and with each, in VASP, from a semilocal warm-up, 5 runs (144 atoms): 193 to 1,106 s each on 16 vCPUs (AMD EPYC, Intel Xeon).", "HSE06 single point without a core hole, in VASP, from a semilocal warm-up, 4 runs (144 atoms): 511 to 855 s each on 16 vCPUs (AMD EPYC).", "HSE06 single point with a core hole, in VASP, from a semilocal warm-up, 7 runs (144 atoms): 548 to 1,044 s each on 16 vCPUs (AMD EPYC).", "PBEsol single points without a core hole and with each, in VASP, from a semilocal warm-up, 5 runs (144 atoms): 118 to 427 s each on 16 vCPUs (AMD EPYC).", "PBEsol single point without a core hole, in VASP, from a semilocal warm-up (144 atoms): 74 s on 16 vCPUs (Intel Xeon)."]}